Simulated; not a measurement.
{"formula": "Th3As2N2", "space_group": "C2/m", "property": "refractive index and optical absorption", "method": {"name": "r²SCAN by independent particles, moved to HSE06's gap, without excitons, local fields, phonons or spin–orbit coupling", "program": "dft", "known_error": "In our tests on 54 crystals with direct gaps over 1.2 eV, it missed the refractive index measured below the gap by 3% on average, while Abbe numbers were about a quarter too high, and absorption near the edge was often only half the measured."}, "notes": ["Coordinates of k are in the reciprocal axes of the conventional cell."], "caution": "Some of these results are doubtful; see the notes after them.", "values": {"refractive_index_at_long_wavelengths": 3.43, "electronic_permittivity": 11.8, "refractive_index_at_589_nm": 3.92, "refractive_index_at_589_nm_by_polarisation": {"along b": 3.63, "at 46° from c": 3.82, "at 14° from a": 4.28}, "birefringence_at_long_wavelengths": 0.389, "birefringence_at_589_nm": 0.65, "abbe_number": null, "onset_of_direct_absorption_at_1_per_μm_eV": 1.37, "onset_above_band_gap_eV": 0.42, "onset_of_direct_absorption_at_10_per_μm_eV": 1.62, "direct_absorption_at_589_nm_per_μm": 21, "efficiency_of_an_ideal_solar_cell_0.5_μm_thick_by_direct_absorption_percent": 20.3}, "structure": {"cell": {"a": 12.738, "b": 4.053, "c": 7.254, "beta": 122.36}, "sites": [["Th", "2a", 0, 0, 0], ["Th", "4i", 0.1921, 0, 0.746], ["As", "4i", 0.431, 0, 0.6554], ["N", "4i", 0.2048, 0, 0.0841]], "relaxed_in": "r²SCAN", "starting_structure": "a calculated one from the Alexandria database"}, "ground_state": {"method": "r²SCAN", "program": "dft", "energy_above_hull_meV_per_atom": 0, "magnetic_order": "none"}, "notes_on_the_results": {"notes": ["Every transition is moved up by 0.24 eV, which makes the least direct gap 1.35 eV, as in HSE06. The band gap in HSE06 is 0.95 eV, and without phonons nothing is absorbed between the two.", "The transition across r²SCAN's least direct gap, at the zone-boundary point k = (1, 0, 0), is allowed: its Kane energy 2|p|²/m is 1.75 eV, as a mean over polarisations.", "Some polarisation reaches 1 per μm at 1.35 eV, and at 1.81 eV all of them do, a spread of 0.47 eV. The first polarisation lies along b and the last perpendicular to the bc plane, 90° apart.", "Up to 8 eV, the mean ε₂, smoothed by 0.1 eV, has a peak of 15 at 3.9 eV.", "Light of 589 nm lies above the direct gap, so the index there is the real part of a complex one, which we haven't tested and which can change fast with the wavelength. The mean index doesn't rise from 656 nm to 486, where it is 3.94 and 3.60, so it has no Abbe number.", "Sunlight (AM1.5G) offers 51.0 mA/cm² above the band gap of 0.95 eV, of which a film 500 nm thick on a mirror, with no reflection at its front, absorbs 33.9 by direct transitions. With only the radiative loss of a perfect absorber with that gap, a film's efficiency would be 20.3%. With so indirect a gap a real film also absorbs with a phonon's help, as silicon does, and could be far more efficient.", "Spin–orbit coupling, which is left out, narrows the least direct gap by 0.23 eV, and may move the onsets by as much.", "The onsets share the error of HSE06's gap. In our tests on 27 semiconductors to which it gave under 1 eV, HSE06 missed the measured gap by 0.2 eV on average.", "The remaining notes are on the crystal's structure and ground state.", "At its size, the gap in r²SCAN is typically 20 to 40% too narrow, by our tests, and can be under half the real one."]}, "run_times": {"this_property": ["HSE06 single point with band energies (7 atoms, 108 k-points, bands at 7 k-points): 25 s on 16 vCPUs (AMD EPYC).", "r²SCAN single point with independent-particle optics (7 atoms, 225 k-points, 105 bands, k·p interpolation between the k-points): 2.1 min on 4 vCPUs (Intel Xeon).", "r²SCAN single point with independent-particle optics (7 atoms, 225 k-points, 1 k-point for the optics, 47 empty bands): 42 s on 4 vCPUs (Intel Xeon).", "Together these used 18 vCPU-minutes."]}}